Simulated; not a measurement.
{"formula": "B8O", "space_group": "C2/m", "property": "spin–orbit splittings at the band edges", "method": {"name": "r²SCAN with spin–orbit coupling", "program": "dft", "known_error": "In our tests on 11 semiconductors with no atom heavier than tellurium, r²SCAN's split-off energies were typically 5% under the measured ones (in Carrier and Wei, arXiv:cond-mat/0403409), while its gaps are usually too narrow, and its spin splittings have had only one test against measurement (Sakano et al., arXiv:1205.3005)."}, "notes": ["The bands, and so the gap, were made self-consistent with spin–orbit coupling, with no atom moved.", "The crystal has an inversion, which with time reversal keeps every level twofold, so no band's spins are split.", "Coordinates of k are in the reciprocal axes of the conventional cell.", "The remaining notes are on the crystal's structure and ground state.", "The gap in r²SCAN is typically 20 to 30% too narrow, by our tests."], "structure": {"cell": {"a": 14.73, "b": 10.578, "c": 5.125, "beta": 92.62}, "sites": [["B", "4i", 0.0006, 0, 0.3353], ["B", "4i", 0.1058, 0, 0.8588], ["B", "4i", 0.3989, 0, 0.1227], ["B", "4i", 0.4998, 0, 0.6645], ["B", "8j", 0.031, 0.1307, 0.8576], ["B", "8j", 0.0307, 0.3682, 0.8593], ["B", "8j", 0.0836, 0.4168, 0.1685], ["B", "8j", 0.0857, 0.0833, 0.1616], ["B", "8j", 0.149, 0.2488, 0.6216], ["B", "8j", 0.1662, 0.1675, 0.3301], ["B", "8j", 0.1677, 0.3368, 0.3302], ["B", "8j", 0.2147, 0.1088, 0.6409], ["B", "8j", 0.2202, 0.382, 0.6402], ["B", "8j", 0.2493, 0.2462, 0.8355], ["O", "4i", 0.309, 0, 0.2363], ["O", "8j", 0.0597, 0.2499, 0.7387]], "relaxed_in": "r²SCAN", "starting_structure": "a calculated one from the Materials Project"}, "values": {"r²SCAN_gap_without_the_coupling_eV": 2.59, "r²SCAN_gap_with_the_coupling_eV": 2.59, "valence_top_at": "zone-boundary point k = (1, 0, −0.5)", "conduction_bottom_at": "near k = (0.24, 0.56, 0.41)", "valence_spin_splitting_meV": 0, "valence_spin_splitting_coefficient_α_eV_Å": 0, "conduction_spin_splitting_meV": 0, "conduction_spin_splitting_coefficient_α_eV_Å": 0}, "ground_state": {"method": "r²SCAN", "program": "dft", "energy_above_hull_meV_per_atom": 23, "magnetic_order": "none"}, "notes_on_the_results": {"notes": ["Without the coupling, neither edge is a threefold level that lies clear of the other bands, so no split-off energy is given."]}, "run_times": {"this_property": ["r²SCAN+SOC single point with band energies (54 atoms, 30 k-points, with a search for the band edges over many further k-points): 42 s on 16 vCPUs (Intel Xeon)."]}}